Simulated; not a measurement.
{"formula": "Li2CdSiS4", "space_group": "Pmn2_1", "property": "point defect", "of": {"defect": "N on S's site", "site": ["S", "2a", 0, 0.6947, 0.3361]}, "method": {"name": "r²SCAN supercell at one k-point, searched from several starting structures in PBEsol, corrected for its size, and set against HSE06's band edges", "program": "VASP 6.6.1, with our DFT code for the band edges and the permittivity, our DFT code for the search for higher spins, and pydefect 0.10.1 for the correction", "known_error": "Twenty-four acceptors' levels were 0.26 eV from measured ones on average, and mostly too deep; formation energies were 0.5 eV off for Schottky and Frenkel pairs, nearly all in halides, and a like calculation of neutral oxygen vacancies was 0.8 eV off."}, "notes": ["N₂ is taken as no richer than at 1000 K and 1 bar, and all else is at 0 K.", "The remaining notes are on the crystal's structure and ground state.", "The gap in r²SCAN is typically 20 to 30% too narrow, by our tests."], "caution": "Some of these results are doubtful; see the notes after them.", "values": {"host_band_gap_eV": 3.87, "stable_charges": null, "transition_levels": [{"charges": "+2/0", "above_valence_band_eV": null, "below_conduction_band_eV": null}, {"charges": "0/-1", "above_valence_band_eV": 1.27, "below_conduction_band_eV": 2.6}], "formation_energy_with_fermi_level_at_valence_band_top_eV": {"+2": null, "+1": null, "0": 3.03, "-1": 4.3}, "formation_energy_with_fermi_level_in_mid_gap_eV": 2.37, "growth_for_these_energies": {"favours_the_defect": "most", "chemical_potentials_from_elements_at_0_K_eV": {"N": -1.03, "S": -0.65}, "in_equilibrium_with": ["N₂ gas at 1000 K and 1 bar", "solid Li₄SiS₄ (structure by analogy)", "solid CdS from the Materials Project", "solid Si₃N₄ from the Materials Project"]}, "unpaired_electrons": {"+2": null, "0": 1, "-1": 0}, "capture_of_a_carrier": {"charge_before": 0, "captures": "electron", "zero_phonon_line_eV": 2.6, "relaxation_energy_eV": 0.71, "mean_phonon_energy_meV": 52, "huang_rhys_factor": 13.8, "classical_barrier_to_nonradiative_capture_eV": 1.24, "emission_peak_if_radiative_eV": 1.88, "emission_width_at_300_K_eV": 0.52}}, "structure": {"cell": {"a": 7.662, "b": 6.801, "c": 6.342}, "sites": [["Li", "4b", 0.2457, 0.1702, 0], ["Cd", "2a", 0, 0.3554, 0.4998], ["Si", "2a", 0, 0.6756, 1.0006], ["S", "2a", 0, 0.3761, 0.903], ["S", "2a", 0, 0.6947, 0.3361], ["S", "4b", 0.223, 0.8282, 0.8825]], "relaxed_in": "r²SCAN", "starting_structure": "a calculated one from the Open Quantum Materials Database"}, "ground_state": {"method": "r²SCAN", "program": "our DFT code", "energy_above_hull_meV_per_atom": 0, "magnetic_order": "none"}, "notes_on_the_results": {"notes": ["Charges from +3 to −1 were calculated, in a supercell of 64 atoms whose images lie 12.0 Å apart. There, at one mean-value k-point, away from Γ, VASP relaxed 18 defect structures with PBEsol, and then, with r²SCAN, the best at each charge that the defect held. A relaxation stops, often at its first step in the second functional, once it is predicted to gain under 4 meV more in the first or 8 meV in the second, and that gain is counted. One that runs out of steps may have up to 50 meV left. The size correction (after Kumagai and Oba) uses a static permittivity of 6.3 to 8.1 by axis. Of three sites it is on the one that is lowest at a charge of −1, by 0.06 and 0.19 eV in PBEsol. Its other charges were started only there, and on another site its levels may differ.", "Aligned by the mean electrostatic potential, HSE06's valence-band top lies 0.46 eV below r²SCAN's, and its conduction-band bottom 0.17 eV above r²SCAN's, whose gap is 3.23 eV with the supercell's settings. Unless it is said below, a deep level stays put while those edges move, so its depth changes by that edge's shift.", "A charge between +2 and 0 may be stable too.", "At a charge of −1, it has 1 Si at 1.66 Å, 2 Li at 1.97 Å and 1 Cd at 2.17 Å, where S had 1 Si at 2.13 Å, 2 Li at 2.39 Å and 1 Cd at 2.53 Å. At a charge of 0, with one unpaired electron and 73% of the atoms' spin on one N, it has 1 Si at 1.73 Å, 2 Li at 2.13 Å and 1 Cd at 2.25 Å, where S had 1 Si at 2.13 Å, 2 Li at 2.39 Å and 1 Cd at 2.53 Å, and lies 0.3 Å off the site. At a charge of +2, with one unpaired electron and 84% of the atoms' spin on one S and one N, it has 1 S at 1.71 Å, 1 Si at 1.75 Å, 1 Li at 2.12 Å and 1 Cd at 2.34 Å, where S had 1 Si at 2.13 Å, 2 Li at 2.39 Å and 1 Cd at 2.53 Å (of which 1 Li is now 3.60 Å away), and lies 0.7 Å off the site, and one S atom has moved 2.4 Å towards the defect's site.", "At a charge of +1 it or the atoms near it can rearrange, but the best such structure that was found didn't come out stable: it has 1 Si at 1.75 Å, 1 S at 1.89 Å, 2 Li at 2.22 to 2.34 Å and 1 Cd at 2.38 Å, where S had 1 Si at 2.13 Å, 2 Li at 2.39 Å and 1 Cd at 2.53 Å, and lies 0.4 Å off the site, and one S atom has moved 1.3 Å towards the defect's site.", "Where a closed shell's last filled and first empty orbitals lay close in energy and were at least partly localised, our DFT code relaxed it in r²SCAN both without spin and as a triplet. For the charge of +3, where they lay 0.09 eV apart, the triplet puts a hole into the valence band, and so isn't counted as a state of the defect; its total energy is 0.24 eV lower than the closed shell's. With the true, wider gap the defect might hold such a triplet, so the spin at +3 is unsure in r²SCAN. No state with opposed spins and no net moment was sought.", "For the charge of +3 the higher spin is passed over only for how its spread carriers are counted. With the true, wider gap the defect might hold them otherwise than in r²SCAN, and that spin might then be the lower. So the energy at a charge of +3 turns on that, and isn't settled.", "At a charge of 0 the defect can capture an electron from the conduction-band bottom, which frees 2.60 eV. The atoms then move, by 2.6 amu^½ Å in mass-weighted distance, and give 0.71 eV to phonons, so the emission peaks at 1.88 eV. Of that relaxation, 0.18 eV is the correction for the cell's size, mostly for the ions' polarisation beyond it. The motion and its forces are only those within the cell. By the forces that set off that motion, the phonons' mean energy is 52 meV, and so the Huang–Rhys factor is 14. That makes the band 0.45 eV wide at half its height in the cold, and 0.52 eV at 300 K. The two states' parabolas cross 1.2 eV up, which is the classical barrier to capture without light. Any error in HSE06's gap passes into these energies. Stiff modes rule the phonons' mean energy, so the Huang–Rhys factor is a lower bound. In our tests in GaN, this method's emission peaks were 0.15 to 0.9 eV too low.", "This method gives each carrier all of its band edge's move from r²SCAN to HSE06, or none of it, though a carrier may really take a part. Carriers that several atoms near the defect share are given none, which may leave the calculated state too low at a charge of +3. So the energy at a charge of +3 turns on that, and isn't settled.", "Only the nearest neighbours are listed, so longer bonds may be left out. HSE06 often makes so wide a gap too narrow, by a few tenths of an eV or, in the widest, by over 2 eV, so levels may lie further from one edge or both than is given, and one just inside the true gap may be missed. The edges' error also passes into the formation energies of charged states, and of those with a shallow or localised carrier.", "With two or more holes, this defect may have a lower structure than the search found, since the atoms around it can then bond or move in more ways than were tried. So the values that this is likeliest to change aren't given, and the others are for the structures that were found."]}, "run_times": {"this_property": ["Our DFT code, r²SCAN single point (16 atoms, 36 k-points): 9 s on 4 vCPUs (AMD EPYC 9R45).", "Our DFT code, HSE06 single point with band energies (16 atoms, 3×3×3 k-mesh, bands at 2 k-points): 56 s on 16 vCPUs (AMD EPYC).", "Our DFT code, r²SCAN single point with band energies (16 atoms, 64 k-points, bands at 4 k-points): 23 s on 4 vCPUs (AMD EPYC).", "Our DFT code, r²SCAN DFPT Γ-point phonons, permittivity and Born charges with their ground state (16 atoms, 36 k-points, further k-points of its own for the field's response): 6 s on one H100 GPU.", "pydefect, finite-size charge corrections, 22 runs: 2 to 3 s each on 4 vCPUs, summing to 50 s.", "Our DFT code, r²SCAN relaxation of a supercell's atoms, to compare its spins, 2 runs (64 atoms, 1 k-point): 42 s (2 steps) and 3.0 min (spin-polarised, 6 steps) on 4 vCPUs (Intel Xeon).", "Its runs, timed or not, include those on the perfect crystal, and any on an element, but not those behind its hull of competing phases."]}}